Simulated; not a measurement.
{"formula": "GdYH2Br4", "space_group": "P-6m2", "property": "magnetic ground state among collinear orders", "method": {"name": "r²SCAN+rVV10", "program": "dft", "known_error": "On compounds whose moments are Gd's in our tests, it told rightly whether a magnet has a net moment or is an antiferromagnet in 74 of 88, and gave a net moment to 14 of the 68 antiferromagnets. Its competing phases and elements may have used any of our builds. Put on one zero, their energies agreed within 0.13 meV per atom in nine of ten, but about one magnetic run in fifty ended in another state."}, "notes": ["The moments are spins alone, and a site's is that within a sphere whose radius is about 0.4 of its atom's shortest bond.", "The gap of a halide in r²SCAN+rVV10 is typically 25 to 35% too narrow, by our tests.", "The nearest spins form triangles, whose three spins can't all be opposed. So a non-collinear order, which this search leaves out, may be lower."], "caution": "Some of these results are doubtful; see the notes after them.", "values": {"magnetic_order": "antiferromagnetic", "kind_of_order_is_decided_in_this_method": true, "net_moment_μB_per_formula_unit": 0.0, "site_moments_μB": {"Gd": [6.85, -6.85]}, "list_of_orders": [{"order": "the ground state's order (spins opposed in 2/3 of the Gd–Gd pairs at 3.84 Å, 1/3 at 6.65 Å and all at 13.99 Å)", "energy_meV_per_magnetic_atom": -3.1}, {"order": "spins opposed in 2/3 of the Gd–Gd pairs at 3.84 Å, 2/3 at 6.65 Å and all at 13.99 Å", "energy_meV_per_magnetic_atom": -3.1}, {"order": "spins opposed in 2/3 of the Gd–Gd pairs at 3.84 Å, 2/3 at 6.65 Å and none at 13.99 Å", "energy_meV_per_magnetic_atom": -3.1}, {"order": "spins opposed in none of the Gd–Gd pairs at 3.84 Å, none at 6.65 Å and all at 13.99 Å", "energy_meV_per_magnetic_atom": 0.0}, {"order": "parallel spins", "energy_meV_per_magnetic_atom": 0}]}, "structure": {"cell": {"a": 3.839, "c": 13.985}, "sites": [["Gd", "1a", 0, 0, 0], ["Y", "1b", 0, 0, 0.5], ["H", "1c", "1/3", "2/3", 0], ["H", "1f", "2/3", "1/3", 0.5], ["Br", "2h", "1/3", "2/3", 0.364], ["Br", "2i", "2/3", "1/3", 0.1378]], "relaxed_in": "r²SCAN+rVV10", "starting_structure": "a calculated one from the Open Quantum Materials Database"}, "ground_state": {"method": "r²SCAN+rVV10", "program": "dft", "energy_above_hull_meV_per_atom": 0}, "notes_on_the_results": {"notes": ["By their coarse meshes of k-points, the list's energies can be several meV off.", "Spins are opposed in 2/3 of the Gd–Gd pairs at 3.84 Å.", "This is the lowest state found from five collinear starts. The list's distances and energies, per Gd, are from rougher runs with fewer k-points, on the structure relaxed from parallel spins. With the full k-points, and relaxed only where that promised a gain, this state lies 3.1 meV per Gd below parallel spins. Relaxing this order promised next to no gain, so its structure is the one to which the parallel start relaxed."]}}